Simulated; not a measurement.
{"formula": "C18H18N4O10S2", "space_group": "P-1", "property": "orbital make-up of the electronic states", "method": {"name": "r²SCAN+rVV10, with Löwdin's projections of the states", "program": "our DFT code", "known_error": "In our tests on 61 crystals, our DFT code and VASP agreed within 0.05 eV on a centre and 1 point on a share nine times in ten, but another choice of orbitals often changes a share by 10 to 60% of itself, and typically moves a centre by 0.1 eV, or by 0.3 for an early metal's d and 0.7 for a metal's p."}, "notes": ["Our DFT code projects the states on free atoms' orbitals, made orthogonal by Löwdin's method, and our own script averages over energy, so counts and shares are approximate.", "A shell's centre is the mean energy of the middle 80% of its filled states, over all its element's atoms, and its marks are the means around their 10% and 90% points. Its count includes its share of the bonds, so a formally empty shell has one too.", "What a shell has below the lowest energy that is counted, as in the 2s bands of N, O and F, is left out, so its count can be short.", "Energies are from the valence-band top, and states are counted down to −12 eV. A shell may have gaps between its marks, so its centre is a mean and needn't be a level. Weight in a distant band can pull a mark far out, and the centre too.", "The shares of the highest filled and the lowest empty state are means over any states that are degenerate with them. Those within 0.3 eV can differ, since a flatter band nearby can outweigh that state.", "The rest of the states lies in shells that aren't named, such as most elements' outer s, or in no orbital, as between the atoms.", "The remaining notes are on the crystal's structure and ground state.", "In a crystal of molecules, the gap in r²SCAN+rVV10 was typically 35 to 45% narrower than by G₀W₀ in our tests."], "structure": {"cell": {"a": 5.381, "b": 9.076, "c": 10.466, "alpha": 96.99, "beta": 95.39, "gamma": 100.74}, "sites": [["C", "2i", 0.001, 0.3549, 0.0226], ["C", "2i", 0.1826, 0.5721, 0.9303], ["C", "2i", 0.1835, 0.4245, 0.9525], ["C", "2i", 0.2749, 0.6845, 0.4437], ["C", "2i", 0.2784, 0.1154, 0.5846], ["C", "2i", 0.2813, 0.7666, 0.3405], ["C", "2i", 0.2835, 0.1955, 0.4799], ["C", "2i", 0.4919, 0.7064, 0.5322], ["C", "2i", 0.4961, 0.1328, 0.6724], ["H", "2i", -0.1033, 0.1736, 0.1233], ["H", "2i", 0.1772, 0.1792, 0.0675], ["H", "2i", 0.1043, 0.6059, 0.4557], ["H", "2i", 0.107, 0.0389, 0.5992], ["H", "2i", 0.0889, 0.8768, 1.0352], ["H", "2i", 0.1132, 0.7534, 0.2714], ["H", "2i", 0.1193, 0.1841, 0.4084], ["H", "2i", 0.324, 0.6293, 0.8765], ["H", "2i", 0.3243, 0.3647, 0.9158], ["O", "2i", 0.2475, 0.9963, 0.1704], ["O", "2i", 0.2909, 0.5261, 0.6456], ["O", "2i", 0.3058, 0.886, 0.7606], ["O", "2i", 0.3287, 0.3544, 0.2768], ["O", "2i", 0.4174, 0.1217, 0.9125], ["N", "2i", -0.0017, 0.1999, 0.0466], ["N", "2i", 0.4841, 0.6207, 0.6415], ["S", "2i", 0.4902, 0.0273, 0.8051]], "relaxed_in": "r²SCAN+rVV10", "starting_structure": "a measured one from the Crystallography Open Database"}, "values": {"filled_shells": {"C 2p": {"electrons_per_atom": 2.8, "centre_eV": -4.25, "lower_mark_eV": -9.1, "upper_mark_eV": -0.6}, "H 1s": {"electrons_per_atom": 0.6, "centre_eV": -5.87, "lower_mark_eV": -9.4, "upper_mark_eV": -2.8}, "O 2p": {"electrons_per_atom": 4.7, "centre_eV": -2.8, "lower_mark_eV": -7.3, "upper_mark_eV": -0.7}, "N 2p": {"electrons_per_atom": 2.9, "centre_eV": -7.28, "lower_mark_eV": -8.7, "upper_mark_eV": -4.3}, "S 3p": {"electrons_per_atom": 1.4, "centre_eV": -6.01, "lower_mark_eV": -8.8, "upper_mark_eV": -3.9}}, "shares_within_0.3_eV_of_the_valence_band_top_percent": {"C 2p": 66, "O 2p": 29, "N 2p": 3, "H 1s": 1, "the rest": 1}, "shares_within_0.3_eV_of_the_conduction_band_bottom_percent": {"O 2p": 42, "C 2p": 30, "N 2p": 24, "the rest": 3}, "shares_of_the_highest_filled_state_percent": {"C 2p": 55, "O 2p": 39, "N 2p": 4, "H 1s": 1, "the rest": 1}, "shares_of_the_lowest_empty_state_percent": {"O 2p": 41, "C 2p": 32, "N 2p": 23, "the rest": 3}}, "ground_state": {"method": "r²SCAN+rVV10", "program": "our DFT code", "energy_above_hull_meV_per_atom": 325, "magnetic_order": "none"}, "notes_on_the_results": {"notes": ["The remaining notes are on the crystal's structure and ground state.", "Its volume ends 5% smaller than in the measured structure from which it began. The calculation leaves out thermal and zero-point expansion."]}, "run_times": {"this_property": ["Our DFT code, r²SCAN+rVV10 single point with density of states (52 atoms, 45 k-points, 462-point k-mesh for the density of states): 4.9 min on 16 vCPUs (Intel Xeon)."]}}